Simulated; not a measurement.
{"formula": "BaLaCuS3", "space_group": "Pnma", "property": "electric field gradients and quadrupole couplings", "method": {"name": "r²SCAN", "program": "dft", "known_error": "In our tests on 74 crystals, 83 quadrupole couplings of various elements lay typically 10% from the measured ones, and within 25% four times in five, though small ones can be far off."}, "notes": ["The gradients are for atoms at rest. Vzz is the tensor's principal value of largest size. A coupling is the size of eQVzz/h, for the isotope's tabulated quadrupole moment Q (Stone, IAEA, INDC(NDS)-0833, 2021). A site's number counts its element's sites in the structure's order.", "The remaining notes are on the crystal's structure and ground state.", "A crystal with this formula and space group has been made, but this one began from another, predicted structure, and needn't have the same arrangement of atoms.", "r²SCAN puts Cu's and Ag's filled d levels too high, so such a compound's gap is typically 0.6 to 1.1 eV too narrow, and can close."], "caution": "Some of these results are doubtful; see the notes after them.", "values": {"sites": {"Ba": {"Vzz_1e21_V_per_m2": -2.74, "asymmetry": 0.7, "isotope": "137Ba", "quadrupole_coupling_size_MHz": 15.7, "highest_NQR_line_MHz": 8.45}, "La": {"Vzz_1e21_V_per_m2": 6.66, "asymmetry": 0.63, "isotope": "139La", "quadrupole_coupling_size_MHz": 33.2, "highest_NQR_line_MHz": 6.82}, "Cu": {"Vzz_1e21_V_per_m2": -3.79, "asymmetry": 0.15, "Vzz_axis": "at 31° to its shortest bond (to S)", "isotope": "63Cu", "quadrupole_coupling_size_MHz": 20.2, "highest_NQR_line_MHz": 10.1}, "S1": {"Vzz_1e21_V_per_m2": 3.2, "asymmetry": 0.49, "isotope": "33S", "quadrupole_coupling_size_MHz": 5.37, "highest_NQR_line_MHz": 2.79}, "S2": {"Vzz_1e21_V_per_m2": 4.75, "asymmetry": 0.3, "isotope": "33S", "quadrupole_coupling_size_MHz": 7.97, "highest_NQR_line_MHz": 4.04}, "S3": {"Vzz_1e21_V_per_m2": 5.51, "asymmetry": 0.85, "isotope": "33S", "quadrupole_coupling_size_MHz": 9.24, "highest_NQR_line_MHz": 5.15}}}, "structure": {"cell": {"a": 9.167, "b": 4.178, "c": 15.4}, "sites": [["Ba", "4c", 0.0727, 0.25, 0.1984], ["La", "4c", 0.3016, 0.25, 0.9535], ["Cu", "4c", 0.1349, 0.25, 0.6336], ["S", "4c", 0.192, 0.25, 0.7807], ["S", "4c", 0.3426, 0.25, 0.546], ["S", "4c", 0.492, 0.25, 0.1041]], "relaxed_in": "r²SCAN", "starting_structure": "a calculated one from the Open Quantum Materials Database"}, "ground_state": {"method": "r²SCAN", "program": "dft", "energy_above_hull_meV_per_atom": 26, "magnetic_order": "none"}, "notes_on_the_results": {"notes": ["Among the atoms of Cu, Vzz lies along 2 different directions.", "By Löwdin's projections, Cu's d orbitals hold 9.77 electrons, and dxy + dx²−y² − (dxz + dyz)/2 − dz² is −0.01, with z along the axis of Vzz. These counts move charge from anions to cations, so they compare only between sites with like neighbours, and to about 0.03 electron. A positive imbalance makes Vzz more positive, but uneven p orbitals, which aren't counted, often outweigh it.", "Where the asymmetry is near 1, Vzz's sign and axis say little.", "The remaining notes are on the crystal's structure and ground state.", "The crystal lies 26 meV per atom above another structure of this formula, one from the Materials Project in space group Pnma too but with its atoms arranged differently."]}, "run_times": {"this_property": ["r²SCAN single point with electric field gradients (24 atoms, 72 k-points): 14 s on 16 vCPUs (AMD EPYC).", "r²SCAN single point (24 atoms, 72 k-points): 36 s on 16 vCPUs (Intel Xeon).", "Together these used 13 vCPU-minutes."]}}